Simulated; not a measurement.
{"formula": "Y3AsSe2", "space_group": "Immm", "property": "band gap", "method": {"name": "HSE06, without phonons or spin–orbit coupling", "program": "dft", "known_error": "In our tests HSE06 closed several narrow gaps, of up to 0.3 eV, and an optical one of 0.75 eV. A zero can also be false where the real crystal has a lower symmetry."}, "notes": ["The calculation keeps the crystal's symmetry, so it could miss a gap that needs orbitals or charges to order, or atoms to pair."], "values": {"band_gap_eV": 0.0}, "structure": {"cell": {"a": 4.09, "b": 5.769, "c": 12.31}, "sites": [["Y", "2a", 0, 0, 0], ["Y", "4i", 0, 0, 0.3414], ["As", "2d", 0.5, 0, 0.5], ["Se", "4j", 0.5, 0, 0.1687]], "relaxed_in": "r²SCAN", "starting_structure": "a calculated one from the Alexandria database"}, "ground_state": {"method": "r²SCAN", "program": "dft", "energy_above_hull_meV_per_atom": 0, "band_gap_eV": 0.0, "magnetic_order": "none"}, "run_times": {"this_property": ["HSE06 single point with band energies (6 atoms, 135 k-points, bands at 9 k-points): 16 s on 16 vCPUs (AMD EPYC)."]}}